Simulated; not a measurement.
{"property": "binding energies and charge levels of a defect pair", "host": "monoclinic ZrO₂", "formula": "ZrO2", "space_group": "P2_1/c", "defect": "Cl on a site of O next to Sr on a site of Zr", "symbol": "Cl_O–Sr_Zr", "method": "The defects' values and the gaps are calculated by DFT, and not measured. The main ones are the hybrid HSE06's, with PBE0's and r²SCAN's beside them where those were obtained. The program is the DFT code, a plane-wave PAW code, at 420 eV, with one mean-value k-point in each supercell. In every functional the cell is held at r²SCAN's lattice, and the host's sites and the distances between them are r²SCAN's. At each charge r²SCAN relaxed many starts in the small cell (sites, bonds made or broken, spins and random moves), and the best of those in the main cell. HSE06 then relaxed the best few at the charges that might be stable, with further starts where a carrier might settle on one atom. PBE0, whose gap is wider, relaxed HSE06's lowest states again. Charged cells have Kumagai and Oba's correction (Phys. Rev. B 89, 195205), by our own code, with the static permittivity. Band edges are the perfect crystal's in the same functional, a hybrid's from a coarse mesh plus r²SCAN's change to a fine one, and they aren't shifted to the measured gap. A state of the pair counts only if its parts' own sites are within 1.33 times the shortest distance between such sites, or a guest that has left its site is itself that near. A charge that had seemed stable with them further apart had a second search, for nearest pairs alone. Some of the pair's states weren't run in PBE0 or the large cell. A hybrid's band edges have the atoms where its own relaxed perfect supercell has them. As a check of the size, r²SCAN's lowest structures were relaxed again in the large cell. There is no spin–orbit coupling, dispersion term or vibrational energy. Each run's spin is collinear and fixed. Open shells with no net spin were tried only on dangling bonds in a covalent crystal, or where some moments had turned over by themselves. Holes on separate anions were mostly tried only with parallel spins, so their net spin is undecided.", "known_error": "Against 60 measured levels of pairs, most of them in Si and none a deep one in an oxide, this method's HSE06 missed by 0.09 eV on average and by at most 0.42, so close levels or spins may be in the wrong order, and 14 of the 60 came out metastable or at or beyond a band's edge. Against 18 measured binding energies HSE06 missed by 0.21 eV on average and by at most 0.74, nearly always binding too strongly. Other functionals' values weren't checked against measurements. Levels in wide-gap oxides and nitrides are probably less sure, since they move with the share of exact exchange. The large cell moved about 95% of r²SCAN's levels and bindings by 0.09 eV or less, though it tends to move a layered host's further. Searching 61 defects again, with three times the random moves, found a lower state in HSE06 for 5 of them, by 0.2 to 0.5 eV, and at 7 of 183 stable charges.", "definitions": "The two parts are nearest neighbours of their kinds of site, and an interstitial lies beside its partner or on an atom beside it. A binding energy is the separate parts' energy less the pair's, so it's positive where they attract. At a fixed charge the parts share it in the cheapest way that their counted states allow, which may leave a hole (h⁺) or an electron (e⁻) to the crystal. At a given Fermi level each has its own stable charge, and electrons come and go at that level. A neutral defect is the lowest of its neutral state and its charged ones with their carriers given to the crystal, at the band's edge or self-trapped. Each charge has the lowest sites, shape and spin that were found for it, so a level may join states on unlike sites. Levels are thermodynamic. Stable charges, structures and unlabelled values are HSE06's. A level at or just beyond an edge is of a localised state, and may lie inside the real gap, above all where HSE06's is too narrow. Another functional's values are for the same charges, from its own valence band, and may lie outside its own gap. They're left out where no such state was obtained in it, or its lowest isn't counted. A state isn't counted if a carrier has over 30% of its weight spread on the far half of the atoms, so shallow, hydrogen-like levels are missing, and such a donor or acceptor shows as charged across the gap. Nor is one in which the host breaks down at an extreme charge, by joining its anions with more holes than the parts bring or by further atoms leaving their sites, though most that have a milder charge's shape do count, as do most pairs with v_O at +2. Such states weren't searched in full. Where a note says that a state is so much lower as another defect, with its parts further apart or in a distorted cell, that is before any charge correction. A state's energy is its cell's less the perfect cell's, with its electrons exchanged at the valence band's top and no reservoir for its atoms. Its nearest atoms are in Å from its middle. An atom's moment is the spin in its share of the cell, which can be a neighbour's dangling bond's. A small v is a vacancy.", "notes_with_values_in_HSE06_unless_they_name_another_method": ["Some of these results are doubtful; see the notes after them."], "band_gap_eV": {"HSE06": 5.29, "PBE0": 6.04, "r2SCAN": 4.16}, "binding_energies": {"at_fixed_charge": [{"reaction": "Cl_O(+3) + Sr_Zr(0) + h⁺ → Cl_O–Sr_Zr(+4)", "doubt": "Undecided, since in HSE06 it would move by -1.2 eV with the rearranged states that aren't counted.", "binding_eV": {"HSE06": 1.18}}, {"reaction": "Cl_O(+3) + Sr_Zr(0) → Cl_O–Sr_Zr(+3)", "doubt": "Undecided, since in HSE06 it would move by -0.5 eV with the rearranged states that aren't counted.", "binding_eV": {"HSE06": 1.06, "PBE0": 1.05, "r2SCAN": 1.14, "r2SCAN_in_the_large_cell": 1.15}}, {"reaction": "Cl_O(+1) + Sr_Zr(0) → Cl_O–Sr_Zr(+1)", "binding_eV": {"HSE06": 0.59, "r2SCAN": 0.59}}, {"reaction": "Cl_O(+1) + Sr_Zr(-2) → Cl_O–Sr_Zr(-1)", "binding_eV": {"HSE06": 1.04, "PBE0": 1.04, "r2SCAN": 1.02, "r2SCAN_in_the_large_cell": 1.06}}, {"reaction": "Cl_O(0) + Sr_Zr(-2) → Cl_O–Sr_Zr(-2)", "binding_eV": {"HSE06": 0.86, "PBE0": 0.87, "r2SCAN": 0.83, "r2SCAN_in_the_large_cell": 0.87}}], "by_fermi_level_in_HSE06": [{"fermi_level": "the host's own trapped hole's", "reaction": "Cl_O(+3) + Sr_Zr(+2) + e⁻ → Cl_O–Sr_Zr(+4)", "doubt": "Undecided, since in HSE06 it would move by -1.4 eV with the rearranged states that aren't counted.", "binding_eV": {"HSE06": 0.83}}, {"fermi_level": "mid-gap", "reaction": "Cl_O(+1) + Sr_Zr(-2) → Cl_O–Sr_Zr(-1)", "binding_eV": {"HSE06": 1.04}}, {"fermi_level": "the conduction band's bottom", "reaction": "Cl_O(-1) + Sr_Zr(-2) → Cl_O–Sr_Zr(-2) + e⁻", "binding_eV": {"HSE06": 0.71}}], "between_neutral_defects_in_HSE06": {"binding_eV": {"HSE06": 4.13}, "with_their_carriers_in_the_crystal": []}}, "stable_charges_in_HSE06": [4, 3, 1, -1, -2], "charge_transition_levels": [{"transition": "(+4/+3)", "above_valence_band_eV": {"HSE06": 0.33, "PBE0": 0.72, "r2SCAN": -0.3, "r2SCAN_in_the_large_cell": -0.31}, "below_conduction_band_in_HSE06_eV": 4.96}, {"transition": "(+3/+1)", "above_valence_band_eV": {"HSE06": 0.82, "r2SCAN": 0.09}, "below_conduction_band_in_HSE06_eV": 4.47}, {"transition": "(+1/-1)", "above_valence_band_eV": {"HSE06": 1.09, "r2SCAN": 0.3}, "below_conduction_band_in_HSE06_eV": 4.2}, {"transition": "(-1/-2)", "above_valence_band_eV": {"HSE06": 5.07, "PBE0": 5.47, "r2SCAN": 4.24, "r2SCAN_in_the_large_cell": 4.23}, "below_conduction_band_in_HSE06_eV": 0.22}], "levels_of_metastable_charges_between": [{"transition": "(+3/+2)", "above_valence_band_eV": {"HSE06": 1.13, "r2SCAN": 0.32}, "below_conduction_band_in_HSE06_eV": 4.15}, {"transition": "(+2/+1)", "above_valence_band_eV": {"HSE06": 0.51, "r2SCAN": -0.13}, "below_conduction_band_in_HSE06_eV": 4.78}, {"transition": "(+1/0)", "above_valence_band_eV": {"HSE06": 1.35, "r2SCAN": 0.43}, "below_conduction_band_in_HSE06_eV": 3.94}, {"transition": "(0/-1)", "above_valence_band_eV": {"HSE06": 0.83, "r2SCAN": 0.18}, "below_conduction_band_in_HSE06_eV": 4.46}], "parts_alone": {"Cl_O": {"stable_charges_in_HSE06": [3, 1, 0, -1], "charge_transition_levels": [{"transition": "(+3/+1)", "above_valence_band_eV": {"HSE06": 0.59, "PBE0": 0.96, "r2SCAN": -0.18, "r2SCAN_in_the_large_cell": -0.17}, "below_conduction_band_in_HSE06_eV": 4.7}, {"transition": "(+1/0)", "above_valence_band_eV": {"HSE06": 4.89, "PBE0": 5.29, "r2SCAN": 4.05, "r2SCAN_in_the_large_cell": 4.04}, "below_conduction_band_in_HSE06_eV": 0.4}, {"transition": "(0/-1)", "above_valence_band_eV": {"HSE06": 5.13, "PBE0": 5.55, "r2SCAN": 4.22, "r2SCAN_in_the_large_cell": 4.22}, "below_conduction_band_in_HSE06_eV": 0.15}], "levels_of_metastable_charges_between": [{"transition": "(+3/+2)", "above_valence_band_eV": {"HSE06": 0.77, "PBE0": 1.14, "r2SCAN": -0.15, "r2SCAN_in_the_large_cell": -0.14}, "below_conduction_band_in_HSE06_eV": 4.52}, {"transition": "(+2/+1)", "above_valence_band_eV": {"HSE06": 0.41, "PBE0": 0.79, "r2SCAN": -0.22, "r2SCAN_in_the_large_cell": -0.21}, "below_conduction_band_in_HSE06_eV": 4.88}]}, "Sr_Zr": {"stable_charges_in_HSE06": [2, 0, -2], "charge_transition_levels": [{"transition": "(+2/0)", "above_valence_band_eV": {"HSE06": 0.38, "PBE0": 0.76}, "below_conduction_band_in_HSE06_eV": 4.9}, {"transition": "(0/-2)", "above_valence_band_eV": {"HSE06": 1.31, "PBE0": 1.7, "r2SCAN": 0.52, "r2SCAN_in_the_large_cell": 0.53}, "below_conduction_band_in_HSE06_eV": 3.97}], "levels_of_metastable_charges_between": [{"transition": "(+2/+1)", "above_valence_band_eV": {"HSE06": 0.56, "PBE0": 0.94}, "below_conduction_band_in_HSE06_eV": 4.73}, {"transition": "(+1/0)", "above_valence_band_eV": {"HSE06": 0.21, "PBE0": 0.58, "r2SCAN": -0.39, "r2SCAN_in_the_large_cell": -0.35}, "below_conduction_band_in_HSE06_eV": 5.08}, {"transition": "(0/-1)", "above_valence_band_eV": {"HSE06": 1.55, "PBE0": 1.93, "r2SCAN": 0.61, "r2SCAN_in_the_large_cell": 0.63}, "below_conduction_band_in_HSE06_eV": 3.74}, {"transition": "(-1/-2)", "above_valence_band_eV": {"HSE06": 1.08, "PBE0": 1.46, "r2SCAN": 0.42, "r2SCAN_in_the_large_cell": 0.43}, "below_conduction_band_in_HSE06_eV": 4.21}]}}, "states": [{"method": "HSE06", "charge": 4, "stable_for_fermi_levels_eV": [0.0, 0.33], "net_spin_μB": 1, "structure": "One Cl lies between the sites, with 2 O at 1.61 to 1.62 Å, 3 Zr at 2.56 to 3.18 Å and 1 Sr at 3.07 Å. One Sr lies 0.50 Å from a 7-fold site of Zr, with 7 O at 2.29 to 2.79 Å and 1 Cl at 3.07 Å. A 3-fold site of O is empty, 3.36 Å from the Cl and 1.79 Å from the Sr. Those two atoms are 3.07 Å apart. Its largest moments, in μB, are 0.75 on O and 0.19 on O.", "energy_eV": {"HSE06": 129.519}, "of_which_Kumagai_Oba_correction_eV": 1.43, "nearest_atoms": ["Cl -0.20 -1.95 -0.64", "Sr 0.90 0.65 0.56", "O -0.30 -1.39 0.87", "O 0.04 -0.55 -1.43", "O -0.70 -3.92 0.08", "O -0.18 -3.08 -2.55", "O -2.76 1.79 -0.73", "O 2.13 1.94 2.01", "O -0.90 1.84 2.32", "Zr -2.00 3.02 0.90", "O 2.27 1.92 -0.89", "Zr -1.68 0.66 -2.02", "O 2.09 -0.90 2.09", "Zr -2.20 -2.50 0.86", "Zr 1.72 -2.04 -2.39", "O -2.61 -0.89 -0.61", "O -0.26 2.02 -2.41", "O -0.09 3.76 0.98", "O 2.63 -0.97 -0.77", "O 2.18 -3.53 -0.89", "O 4.22 1.96 2.68"]}, {"method": "HSE06", "charge": 3, "stable_for_fermi_levels_eV": [0.33, 0.82], "net_spin_μB": 0, "structure": "One Cl lies between the sites, with 2 O at 1.62 Å, 3 Zr at 2.56 to 3.15 Å and 1 Sr at 3.04 Å. One Sr lies 0.47 Å from a 7-fold site of Zr, with 7 O at 2.22 to 2.87 Å and 1 Cl at 3.04 Å. A 3-fold site of O is empty, 3.40 Å from the Cl and 1.74 Å from the Sr. Those two atoms are 3.04 Å apart.", "energy_eV": {"HSE06": 129.848}, "of_which_Kumagai_Oba_correction_eV": 0.893, "nearest_atoms": ["Cl -0.20 -1.96 -0.63", "Sr 0.88 0.64 0.52", "O -0.28 -1.39 0.88", "O 0.04 -0.57 -1.44", "O -0.69 -3.91 0.13", "O -0.17 -3.06 -2.52", "O 1.95 1.93 1.98", "O -2.75 1.82 -0.70", "Zr -2.01 3.05 0.94", "O -0.94 1.89 2.36", "O 2.29 1.93 -0.85", "Zr -1.67 0.68 -2.00", "O 2.13 -0.86 2.10", "Zr -2.18 -2.48 0.90", "O -0.23 2.03 -2.35", "Zr 1.74 -2.02 -2.37", "O -2.59 -0.86 -0.58", "O 2.64 -0.95 -0.75", "O -0.12 3.82 1.02", "O 2.20 -3.51 -0.87"], "next_state_found": {"method": "HSE06", "higher_by_eV": {"HSE06": 0.18}, "net_spin_μB": 0, "structure": "One Cl lies between the sites, with 1 O at 1.65 Å, 3 Zr at 2.57 to 3.32 Å and 1 Sr at 2.73 Å. One Sr lies 0.40 Å from a 7-fold site of Zr, with 6 O at 2.27 to 2.56 Å and 1 Cl at 2.73 Å. A 3-fold site of O is empty, 1.51 Å from the Cl and 2.33 Å from the Sr. Those two atoms are 2.73 Å apart. Of the host's other atoms, these have drawn together: O–O from 2.55 to 1.45 Å."}}, {"method": "HSE06", "charge": 2, "stable_for_fermi_levels_eV": null, "net_spin_μB": 1, "structure": "One Sr lies 0.35 Å from a 7-fold site of Zr, with 6 O at 2.28 to 2.56 Å and 1 Cl at 2.73 Å. One Cl lies between the sites, with 1 O at 1.66 Å, 3 Zr at 2.56 to 3.32 Å and 1 Sr at 2.73 Å. A 3-fold site of O is empty, 2.28 Å from the Sr and 1.56 Å from the Cl. Those two atoms are 2.73 Å apart. Its largest moments, in μB, are 0.71 on O and 0.24 on O.", "energy_eV": {"HSE06": 130.98}, "of_which_Kumagai_Oba_correction_eV": 0.414}, {"method": "HSE06", "charge": 1, "stable_for_fermi_levels_eV": [0.82, 1.09], "net_spin_μB": 0, "structure": "One Cl lies between the sites, with 1 O at 1.66 Å, 2 Zr at 2.55 to 2.59 Å and 1 Sr at 2.72 Å. One Sr lies on a 7-fold site of Zr, with 6 O at 2.25 to 2.53 Å and 1 Cl at 2.72 Å. A 3-fold site of O is empty, 1.63 Å from the Cl and 2.22 Å from the Sr. Those two atoms are 2.72 Å apart.", "energy_eV": {"HSE06": 131.489}, "of_which_Kumagai_Oba_correction_eV": 0.149, "nearest_atoms": ["Cl 0.36 -0.94 0.83", "Sr -0.78 1.35 -0.11", "O 0.16 0.32 1.90", "O -1.63 2.80 -1.61", "O 1.00 -3.03 0.22", "O 1.30 2.18 0.33", "Zr -0.42 -1.15 -2.77", "O -2.02 2.81 1.27", "Zr 2.47 -1.58 -0.45", "O -1.84 -0.04 -1.76", "O 1.39 -2.05 -2.20", "O -2.42 -0.12 1.14", "O 0.43 -2.30 3.03", "Zr -1.37 -1.17 2.74", "O 0.80 0.43 -3.24", "O 2.94 -0.02 0.97", "O -1.91 -2.65 1.25", "O -1.40 -2.61 -1.40"], "next_state_found": {"method": "HSE06", "higher_by_eV": {"HSE06": 0.09}, "net_spin_μB": 0, "structure": "One Cl lies 0.68 Å from a 3-fold site of O, with 3 Zr at 2.40 to 3.15 Å, 1 Sr at 2.54 Å and 8 O at 2.63 to 3.02 Å. One O lies between the sites, with 1 O at 1.44 Å, 2 Zr at 2.18 to 2.32 Å and 1 Sr at 2.49 Å. One Sr lies 0.45 Å from a 7-fold site of Zr, with 6 O at 2.26 to 2.67 Å and 1 Cl at 2.54 Å. A 3-fold site of O is empty, 3.15 Å from the Cl, 1.58 Å from the O and 1.83 Å from the Sr."}}, {"method": "HSE06", "charge": 0, "stable_for_fermi_levels_eV": null, "net_spin_μB": 1, "structure": "One Cl lies 0.98 Å from a 3-fold site of O, with 8 O at 2.34 to 3.00 Å, 3 Zr at 2.49 to 2.97 Å and 1 Sr at 2.80 Å. One Sr lies on a 7-fold site of Zr, with 6 O at 2.29 to 2.49 Å and 1 Cl at 2.80 Å. Those two atoms are 2.80 Å apart. Its largest moments, in μB, are 0.75 on O and 0.15 on Cl.", "energy_eV": {"HSE06": 132.839}, "of_which_Kumagai_Oba_correction_eV": 0}, {"method": "HSE06", "charge": -1, "stable_for_fermi_levels_eV": [1.09, 5.07], "net_spin_μB": 0, "structure": "One Cl lies 0.79 Å from a 3-fold site of O, with 2 Zr at 2.44 to 2.48 Å, 9 O at 2.60 to 3.03 Å and 1 Sr at 2.73 Å. One Sr lies on a 7-fold site of Zr, with 6 O at 2.29 to 2.52 Å and 1 Cl at 2.73 Å. Those two atoms are 2.73 Å apart.", "energy_eV": {"HSE06": 133.668}, "of_which_Kumagai_Oba_correction_eV": 0.023, "nearest_atoms": ["Cl -0.25 0.20 -1.33", "Sr 0.25 -0.20 1.33", "O -0.94 1.64 1.99", "O 1.10 -1.74 2.82", "O -1.74 -1.25 0.82", "Zr 0.93 2.33 -1.49", "O 1.52 1.05 3.01", "O 1.53 -1.79 -0.03", "Zr -2.54 -0.69 -0.97", "O 1.95 1.21 0.11", "O -1.18 -2.21 -1.64", "O 0.14 1.69 -3.53", "O -2.92 0.92 -2.38", "O 2.36 1.01 -2.45", "O 1.83 -1.54 -2.63"], "next_state_found": {"method": "HSE06", "higher_by_eV": {"HSE06": 0.34}, "net_spin_μB": 0, "structure": "One Cl lies 0.73 Å from a 3-fold site of O, with 3 Zr at 2.40 to 3.13 Å, 1 Sr at 2.53 Å and 8 O at 2.62 to 3.07 Å. One Sr lies 0.36 Å from a 7-fold site of Zr, with 6 O at 2.27 to 2.57 Å and 1 Cl at 2.53 Å. Those two atoms are 2.53 Å apart."}}, {"method": "HSE06", "charge": -2, "stable_for_fermi_levels_eV": [5.07, 5.29], "net_spin_μB": 1, "structure": "One Cl lies 0.81 Å from a 3-fold site of O, with 2 Zr at 2.45 to 2.49 Å, 9 O at 2.61 to 3.03 Å and 1 Sr at 2.74 Å. One Sr lies on a 7-fold site of Zr, with 6 O at 2.28 to 2.52 Å and 1 Cl at 2.74 Å. Those two atoms are 2.74 Å apart. Its largest moments, in μB, are 0.39 on Zr.", "energy_eV": {"HSE06": 138.735}, "of_which_Kumagai_Oba_correction_eV": 0.162, "nearest_atoms": ["Cl -0.26 -0.19 -1.33", "Sr 0.26 0.19 1.33", "O -0.92 -1.65 2.00", "O -1.72 1.27 0.85", "O 1.11 1.73 2.83", "Zr 0.94 -2.32 -1.47", "O 1.53 -1.06 3.02", "O 1.55 1.79 -0.02", "Zr -2.53 0.74 -0.93", "O 1.97 -1.21 0.12", "O -1.12 2.25 -1.66", "O 0.15 -1.70 -3.52", "O -2.91 -0.94 -2.38", "O 2.37 -1.02 -2.44"]}, {"method": "HSE06", "charge": -3, "stable_for_fermi_levels_eV": null, "net_spin_μB": 0, "structure": "One Cl lies 0.80 Å from a 3-fold site of O, with 2 Zr at 2.46 to 2.51 Å, 9 O at 2.60 to 3.05 Å and 1 Sr at 2.74 Å. One Sr lies on a 7-fold site of Zr, with 6 O at 2.28 to 2.51 Å and 1 Cl at 2.74 Å. Those two atoms are 2.74 Å apart.", "energy_eV": {"HSE06": 144.103}, "of_which_Kumagai_Oba_correction_eV": 0.427}], "search": {"charges_tried": [-5, -4, -3, -2, -1, 0, 1, 2, 3, 4, 5], "r2SCAN_relaxations_in_the_small_cell": 740, "r2SCAN_relaxations_in_the_main_cell": 64, "HSE06_relaxations": 48}, "host_crystal": {"lattice": "relaxed in r²SCAN", "primitive_cell_Å": ["5.1540 0.0000 -0.0098", "0.0000 5.2256 0.0000", "-0.8618 0.0000 5.2606"], "atoms_Å": ["Zr 0.9036 0.2201 1.5249", "Zr 3.3885 5.0055 3.7259", "Zr 3.8195 2.8328 1.0956", "Zr 0.4727 2.3927 4.1552", "O -0.1904 3.8812 2.7459", "O 4.4826 1.3444 2.5049", "O 4.0516 1.2684 5.1352", "O 0.2405 3.9572 0.1156", "O 1.6574 0.8734 3.4432", "O 2.6348 4.3522 1.8076", "O 2.2039 3.4861 4.4379", "O 2.0883 1.7394 0.8129"], "static_permittivity_in_r2SCAN_xx_yy_zz": [22.5, 21.0, 16.8], "supercells": {"small": {"atoms": 72, "nearest_image_Å": 9.6}, "main": {"atoms": 144, "nearest_image_Å": 12.5, "matrix": [[-1, -2, -1], [1, -2, 1], [-2, 1, 1]], "k_point": [0.23, -0.23, 0.208]}, "large": {"atoms": 288, "nearest_image_Å": 16}}}, "notes_on_the_results": {"notes_with_values_in_HSE06_unless_they_name_another_method": ["The perfect crystal may itself gain by joining two O atoms where the Fermi level is near the valence band, so values there may be those of a metastable host.", "Cl_O–Sr_Zr(+1) was, in r²SCAN, 0.23 eV lower with its parts further apart, which isn't counted.", "Cl_O–Sr_Zr(+1) was, in HSE06, 0.23 eV lower with its parts further apart, which isn't counted.", "Cl_O–Sr_Zr(+2) was, in HSE06, 0.18 eV lower with its parts further apart, which isn't counted.", "Cl_O(+3) has a state in which atoms of the host have joined or left their sites, which isn't counted, whether the host or a guest holds the further holes. It would lie under the less positive charges for a Fermi level below 0.85 eV. The state that is given lies 0.54 eV above it.", "Cl_O(+5) has a state in which atoms of the host have joined or left their sites, which isn't counted, whether the host or a guest holds the further holes. It would lie under the less positive charges for a Fermi level below 0.43 eV.", "Sr_Zr(+2) has more bonds between the host's anions than at -2, so its further holes may be held by the rearranged host as much as by the defect.", "Sr_Zr(0) has more of the host's atoms off their sites than at -2, so its further carriers may be held by the rearranged host as much as by the defect.", "Sr_Zr(+1) has a state in which atoms of the host have joined or left their sites to take the further holes, which isn't counted. It would lie under the less positive charges for a Fermi level below 0.84 eV.", "Sr_Zr(+2) has a state in which atoms of the host have joined or left their sites to take the further holes, which isn't counted. It would lie under the less positive charges for a Fermi level below 0.80 eV. The state that is given lies 0.84 eV above it.", "In HSE06 the host traps a hole by itself, 0.21 eV from the band's edge, so a further one that a defect holds no more than 0.05 eV deeper isn't counted."]}, "run_times": ["search of many r²SCAN relaxations, four at a time, in the small cell, 16 runs (72 atoms): 504 to 1,582 s each on 16 vCPUs (AMD EPYC, Intel Xeon).", "r²SCAN relaxation, in the main cell, 73 runs: 39 to 1,099 s each on 8 vCPUs (AMD EPYC, Intel Xeon).", "HSE06 band edges, in the primitive cell (12 atoms): 15 s on 32 vCPUs (AMD EPYC).", "r²SCAN band edges, in the primitive cell, 2 runs (12 atoms): 4 to 33 s each on 32 vCPUs (AMD EPYC).", "HSE06 relaxation, in the main cell, 42 runs: 6 to 26 s each on one H100.", "r²SCAN relaxation, in the large cell, 7 runs: 4 to 11 s each on one H100.", "PBE0 relaxation, in the main cell, 7 runs: 6 to 13 s each on one H100.", "PBE0 band edges, in the primitive cell (12 atoms): 13 s on 32 vCPUs (AMD EPYC).", "HSE06 relaxation, in the main cell, 7 runs: 535 to 3,494 s each on 16 vCPUs (Intel Xeon).", "HSE06 band edges, in the primitive cell (12 atoms): 33 s on 16 vCPUs (Intel Xeon).", "PBE0 band edges, in the primitive cell (12 atoms): 25 s on 16 vCPUs (Intel Xeon)."]}